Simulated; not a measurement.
{"fragment": "CHOH", "formula": "CH2O", "covered_by": "hfac*, 2 in the cell, or 1.3 a nm²", "abbreviations": {"hfac": "hexafluoroacetylacetonate, C5HO2F6"}, "face": "Rh(111)", "about": "Part of a network of reactions for the thermal atomic layer deposition of Rh on itself. The slab was cut from the crystal at rev-vdW-DF2's lattice (a = 3.811 Å), and is 6.6 Å thick, with its lowest 50% of atoms held. In rev-vdW-DF2's tests of this slab with Cl, CO and an adatom, a finer k-mesh than the energies' moved an energy of adsorption by up to 0.01 eV (0.6%), a wider cell (where the site was the same) by 0.04 eV (2.1%), and more held layers by 0.06 eV (3.0%), where the percentages are of those energies' mean size. The clean slab has no moment in rev-vdW-DF2, but r²SCAN+rVV10 has a magnetic state that is 3 meV an atom lower, which isn't used.", "method": "Plane-wave PAW DFT in our DFT code. rev-vdW-DF2 made the structures and vibrations, from starts that learned potentials proposed, and r²SCAN+rVV10, optB88-vdW and RPBE are single points on those structures. optB88-vdW is close kin to rev-vdW-DF2, so their agreement shows little. RPBE has no dispersion, so it binds large fragments too weakly, to the slab and to each other. A star marks what is adsorbed. Energies are electronic, with no zero-point energy unless they say so. PET-MAD ran with D3 dispersion. The slab is Rh100, with its lowest 50 atoms held, in a cell of 1.57 nm² by 25 Å, with a dipole correction. Its k-mesh is 2×2 shifted for structures and 3×3 for energies, which are extrapolated from a Gaussian smearing of 0.2 eV. Each energy had a search for lower electronic states. rev-vdW-DF2's also tested for a magnet, and the other methods have spin only where it found one. In a bond or a structure the slab's atoms are marked (s) and the layer's (l), and z is from the slab's highest atom under the layer alone. Atoms count as bonded within 1.22 times the sum of their covalent radii plus 0.1 Å, and hollows of different stacking aren't told apart. Wavenumbers are with the slab held still, so by the reduced mass the stretch of a bond to one of its atoms is too low, by up to about half where that atom is much the lighter. The layer is held still too, so the stretch of a heavy atom's bond to one of its light atoms can be several times too low. The layer's copies are spectators, and whatever the equation names is added to them. Every structure has that same count, which stay whole on the slab but are arranged anew, and its energy is taken against the layer alone, as its own search arranged it, which needn't be the lowest way. What is added can squeeze the spectators into the rest of a small cell, which can cost more than on a wide face at this coverage. Only a metal atom that is added, bare or in a complex, may bond to spectators, and not if one of its ligands is their like. Any other bond to one counts as another species, and so as another step. Whether such a layer would form, or last at a process's temperature, isn't tested here.", "the_layer_alone_in_rev-vdW-DF2": {"copies_by_their_bonds": {"C to 1 Rh (×3); O to 1 Rh; O to 2 Rh": 2}}, "known_errors": ["Against 9 binding energies of H, O and small molecules on Ru, Rh and Ir, derived from measurements, the mean absolute error was 0.33 eV (29% of the mean size) in rev-vdW-DF2, 0.49 (43%) in r²SCAN+rVV10, 0.33 (29%) in optB88-vdW and 0.29 (25%) in RPBE. In rev-vdW-DF2, all of them were too strong. RPBE's error is mostly that of NH₃ and two alkanes, which it binds too weakly or not at all. In rev-vdW-DF2, 7 differences between them of over 0.2 eV (0.61 on average) were 25% off, and 100% had the right sign. So rev-vdW-DF2 missed our pass mark (0.2 eV and 25%, with differences under 50% off and 85% right in sign). Trends between faces are barely tested. No measured case had a halogen, a precursor or a large ligand, or was on Mo or a compound.", "That check is of clean faces. Among spectators only two values were checked, water's binding among O on Ru and CO's barrier to burning among O on Rh (with 0.44 of a layer, against the measured 0.5), and the mean absolute error was 0.18 eV (20% of the mean size) in rev-vdW-DF2, 0.33 (37%) in r²SCAN+rVV10, 0.18 (21%) in optB88-vdW and 0.27 (30%) in RPBE. These are too few for a pass.", "A lower arrangement may exist. A fragment that is no step's reactant has seldom had such a start.", "Of 161 random states and tops on covered faces, a search twice as long from another seed found one lower by over 0.1 eV for 29 (18%), by 1.12 eV at most, and only a higher one for 25. It found one for 1 of the 2 that had none.", "In 14 random cases with no spin in the narrower cells, VASP's r²SCAN+rVV10 gave the saddles' heights over their two ends within 0.008 eV of this program's on average (1.0% of their mean size), and 0.04 eV at worst."], "search": "The learned potential PET-MAD relaxed 73 starts, and then 32 changes to the lowest. Some were set aside, as it broke up (3 starts); it bonded to a spectator (2 starts). Another learned potential relaxed the lowest again. DFT relaxed 4 of the proposed structures.", "reaction": "CH4(g) + H2O(g) → CHOH* + 2 H2(g)", "its_energy_eV": {"covered": {"rev-vdW-DF2": 0.98, "r²SCAN+rVV10": 1.0, "optB88-vdW": 0.97, "RPBE": 1.94, "range": "0.97 eV, 79% of their mean size (0.03 eV without RPBE)", "signs": "agree"}, "clean": {"rev-vdW-DF2": 1.21, "r²SCAN+rVV10": 1.27, "optB88-vdW": 1.21, "RPBE": 1.91}}, "rise_from_the_clean_face_eV": {"rev-vdW-DF2": -0.22, "r²SCAN+rVV10": -0.28, "optB88-vdW": -0.24, "RPBE": 0.03, "range": "0.31 eV, 161% of their mean size (0.06 eV without RPBE)", "signs": "too near zero to tell"}, "in_rev-vdW-DF2": {"bonded": "C to 2 Rh; O to 1 Rh", "bonded_on_the_clean_face": "C to 2 Rh", "bonds_to_the_slab_Å": {"C1–Rh(s)": [2.02, 2.02], "O3–Rh(s)": [2.19]}, "own_bonds_Å": {"C1–H2": 1.1, "C1–O3": 1.43, "O3–H4": 1.0}, "bader_charge_e": -0.09, "bader_charges_e": {"C1": 0.22, "H2": 0.1, "O3": -1.02, "H4": 0.61}, "work_function_eV": {"the_layer_alone": 5.93, "with_it": 5.76}, "wavenumbers_cm-1": "185 214 327 419 544 644 733 874 1155 1211 2966 3237", "to_the_nearest_spectators_Å": ["H4–O(l) 1.95", "H2–F(l) 2.48"], "structure_Å": "C1 0.00 0.00 1.37; H2 -0.61 -0.36 2.22; O3 1.14 0.73 1.85; H4 0.88 1.64 2.17; Rh(s) 0.38 -1.33 -0.10; Rh(s) -0.96 0.93 -0.15; Rh(s) 1.79 1.00 -0.23; O(l) 0.65 3.54 1.82; F(l) -2.96 -0.11 2.95"}, "notes": ["Some of the clean face's values are from a cell of another width."], "run_times": ["a search for a fragment's layers with the learned potential PET-MAD (184 atoms): 4,902 s on 16 vCPUs (AMD EPYC).", "anneals by molecular dynamics, and relaxations with a learned potential, and not DFT (128 atoms): 99 s on one shared H100.", "relaxations with a learned potential, and not DFT, 2 runs (128 to 132 atoms): 2 s each on one shared H100.", "rev-vdW-DF2 relaxation of a slab in our DFT code, 8 runs (128 to 132 atoms): 215 to 428 s each on 16 vCPUs (AMD EPYC, Intel Xeon).", "rev-vdW-DF2 single point on a slab in our DFT code, with a search for lower electronic states, 4 runs (128 to 132 atoms): 104 to 2,424 s each on 16 vCPUs (AMD EPYC, Intel Xeon).", "a search for a fragment's poses with the learned potential PET-MAD (104 atoms): 295 s on 16 vCPUs (AMD EPYC).", "a search for a fragment's poses among spectators with the learned potential PET-MAD (132 atoms): 500 s on 16 vCPUs (AMD EPYC).", "r²SCAN+rVV10 single point on a slab in our DFT code, with a search for lower electronic states, 2 runs (128 to 132 atoms): 706 to 762 s each on 16 vCPUs (Intel Xeon).", "optB88-vdW single point on a slab in our DFT code, with a search for lower electronic states, 2 runs (128 to 132 atoms): 212 to 548 s each on 16 vCPUs (Intel Xeon).", "RPBE single point on a slab in our DFT code, with a search for lower electronic states, 2 runs (128 to 132 atoms): 91 to 153 s each on 16 vCPUs (AMD EPYC, Intel Xeon).", "a run of our DFT code that needed more memory (132 atoms): 1,321 s on 16 vCPUs (Intel Xeon).", "rev-vdW-DF2 single point on a slab in our DFT code, with a search for lower electronic states (132 atoms): 530 s on 32 vCPUs (AMD EPYC).", "rev-vdW-DF2 force constants of an adsorbate by finite differences in our DFT code (132 atoms): 1,249 s on 16 vCPUs (Intel Xeon)."]}